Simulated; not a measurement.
{"formula": "NiSnO3", "space_group": "R3c", "property": "effective masses", "method": {"name": "r²SCAN+U without spin–orbit coupling or phonons, as the bare bands' conductivity masses, averaged over each edge's carriers at 300 K", "program": "The DFT code and BoltzTraP2 26.3.1"}, "notes": ["A carrier's mass is the harmonic mean over directions.", "The distance to the next band is the least at one k-point, among the states within 0.1 eV of the edge.", "The moments are held in their order, which a real crystal may have lost at 300 K. Another order, even of nearly the same energy, can halve or double a heavy mass.", "These masses can depend strongly on the U, and with the same U two codes differed by a quarter in one of our tests. Real carriers in such a crystal may hop as small polarons, which are left out.", "Coordinates of k are in the reciprocal axes of the conventional cell.", "The remaining notes are on the crystal's structure and ground state.", "In our tests on oxides of divalent Mn or Ni, the gap in r²SCAN with a U was mostly too narrow, by up to 1.8 eV.", "r²SCAN+U can choose the wrong magnetic order, or give one to a crystal that really has none."], "caution": "Some of these results are doubtful; see the notes after them.", "structure": {"cell": {"a": 5.221, "c": 14.013}, "sites": [["Ni", "6a", 0, 0, 0], ["Sn", "6a", 0, 0, 0.2048], ["O", "18b", 0.0332, 0.3647, 0.2691]], "relaxed_in": "r²SCAN+U (U = 2.4 eV on Ni)", "starting_structure": "a calculated one from the Alexandria database"}, "values": {"electron_mass_mₑ": 0.3, "electron_masses_by_direction_mₑ": {"in the ab plane": 0.3, "along c": 0.29}, "electron_density_of_states_mass_mₑ": 0.29, "effective_density_of_conduction_states_at_300_K_per_cm3": 3.9e+18, "conduction_bottom_at": "Γ", "distance_to_the_next_conduction_band_of_its_spin_eV": 2.3, "hole_mass_mₑ": 6.0, "hole_masses_by_direction_mₑ": {"in the ab plane": 7.3, "along c": 4.4}, "hole_density_of_states_mass_mₑ": 15, "effective_density_of_valence_states_at_300_K_per_cm3": 1.4e+21, "valence_top_at": "near k = (0.37, 0.11, 0.35)", "distance_to_the_next_valence_band_of_its_spin_eV": 0.0}, "ground_state": {"method": "r²SCAN+U", "program": "dft", "energy_above_hull_meV_per_atom": 22, "magnetic_order": "antiferromagnetic"}, "notes_on_the_results": {"notes": ["The valence band comes within 0.02 eV of its top at a point near k = (0.38, 0.13, 0.36) too.", "HSE06 puts the valence top at zone-boundary point k = (0.5, 0, 0.5), so the holes' masses may differ from these.", "The remaining notes are on the crystal's structure and ground state.", "Learned potentials relaxed some other structures of this formula and put them higher, and DFT didn't calculate them, so one may still be lower."], "on_the_method": {"known_error": "We have no test on magnets or on bands as narrow as its holes', whose masses depend strongly on the functional and the U, and whose real carriers often hop as small polarons."}}, "run_times": {"this_property": ["r²SCAN+U single point with band energies, 5 runs (10 atoms, 7×7×7 k-mesh, spin-polarised): from 25 s (bands at 295 k-points) to 55 s (bands at 320 k-points) on 16 vCPUs (AMD EPYC), summing to 3.0 min.", "r²SCAN+U single point with band energies (10 atoms, 7×7×7 k-mesh, bands at 1 k-point, spin-polarised): 38 s on 4 vCPUs (AMD EPYC).", "BoltzTraP2, band interpolation and Boltzmann transport (10 atoms, 6 bands, 607 irreducible k-points): 7 s on 4 vCPUs (AMD EPYC).", "Together these used 52 vCPU-minutes."]}}